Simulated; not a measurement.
{"formula": "Na2Ba2UO2S4", "space_group": "P-1", "property": "point defect", "of": {"defect": "F on S's site", "site": ["S", "2i", 0.319, 0.6576, 0.8196]}, "method": {"name": "DD-RSH-CAM supercell at one k-point, with the atoms held where r²SCAN left them after a search in PBEsol, and corrected for its size", "program": "VASP 6.6.1, with our DFT code for the band gap and the permittivities, and pydefect 0.10.1 for the correction", "known_error": "Seventeen donors' levels were 0.19 eV from measured ones on average, but the six deeper than 0.1 eV were 0.4 off and the worst 1.7."}, "notes": ["Charges from +1 to −1 were calculated, in a supercell of 55 atoms whose images lie 10.6 Å apart. There, at one mean-value k-point, away from Γ, VASP relaxed eleven defect structures with PBEsol, and then, with r²SCAN, the best at each charge that the defect held. A relaxation stops, often at its first step in the second functional, once it is predicted to gain under 4 meV more in the first or 8 meV in the second, and that gain is counted. One that runs out of steps may have up to 50 meV left. The size correction (after Kumagai and Oba) uses a static permittivity of 10.6 to 15.3 by axis. Of two sites it is on the one that is lowest at a charge of +1, by 0.09 eV in PBEsol. Its other charges were started only there, and on another site its levels may differ.", "Only the nearest neighbours are listed, so longer bonds may be left out.", "The remaining notes are on the crystal's structure and ground state.", "The gap in r²SCAN is typically 20 to 30% too narrow, by our tests."], "caution": "Some of these results are doubtful; see the notes after them.", "values": {"host_band_gap_eV": 3.66, "stable_charges": [1, 0], "transition_levels": [{"charges": "+1/0", "above_valence_band_eV": 1.13, "below_conduction_band_eV": 2.53}]}, "structure": {"cell": {"a": 6.394, "b": 6.744, "c": 6.793, "alpha": 81.21, "beta": 67.13, "gamma": 72.77}, "sites": [["Na", "2i", 0.1291, 0.4063, 0.2104], ["Ba", "2i", 0.4187, 0.8095, 0.3247], ["U", "1a", 0, 0, 0], ["O", "2i", 0.2353, 0.0845, 0.0445], ["S", "2i", 0.1016, 0.1988, 0.6177], ["S", "2i", 0.319, 0.6576, 0.8196]], "relaxed_in": "r²SCAN", "starting_structure": "a measured one from the Crystallography Open Database"}, "ground_state": {"method": "r²SCAN", "program": "our DFT code", "energy_above_hull_meV_per_atom": 0, "magnetic_order": "none"}, "notes_on_the_results": {"notes": ["VASP then ran DD-RSH-CAM on two of the defect's structures and on the perfect cell, with the atoms held. Those are the states that were stable in r²SCAN or might become so, and the hybrid hasn't tested any other charge. The valence-band top is the perfect cell's highest level, moved by r²SCAN's step from its k-point to the true top, and the gap of 3.7 eV is DD-RSH-CAM's by our DFT code. These values leave out spin–orbit coupling, which narrows the ground state's gap by 0.07 eV. DD-RSH-CAM's share of exact exchange falls from 100% at short range to 21% at long range, which is the inverse of the crystal's electronic permittivity, and is half way between at 0.4 Å. Where a band edge is made of f levels, DD-RSH-CAM's gap can be far too wide. In our tests of CeO₂ and ThO₂, whose f shells are empty, it is 5.0 and 7.3 eV, where HSE06 gives 3.6 and 6.1.", "As the Fermi level rises through the gap, the defect's charge goes from +1 to 0. (+1/0) lies 1.13 eV above the valence-band top and 2.53 eV below the conduction-band bottom. No negative state was found to be stable in the gap.", "Counting from the valence-band top, the study from r²SCAN's energies, in HSE06's gap of 2.6 eV, has (+1/0) at 1.31 eV. That puts (+1/0) 1.24 eV below HSE06's conduction-band bottom.", "At a charge of +1, it has 1 U at 2.24 Å, 1 Na at 3.08 Å and 1 Ba at 3.13 Å, where S had 1 U at 2.67 Å, 2 Na at 2.96 to 3.11 Å and 2 Ba at 3.20 to 3.23 Å (of which 1 Na is now 3.21 Å away and 1 Ba is now 3.55 Å away), and lies 0.5 Å off the site. At a charge of 0, with one unpaired electron and 87% of the atoms' spin on one U, it has 1 U at 2.33 Å, 1 Na at 2.93 Å and 2 Ba at 2.96 to 3.37 Å, where S had 1 U at 2.67 Å, 2 Na at 2.96 to 3.11 Å and 2 Ba at 3.20 to 3.23 Å (of which 1 Na is now 3.30 Å away), and lies 0.5 Å off the site.", "At a charge of 0, DD-RSH-CAM leaves a force of 1.0 eV/Å, net of any in the perfect cell, on an atom, so that state might gain up to some tenths of an eV by relaxing.", "Much of the conduction-band bottom lies on U, whose 5f levels r²SCAN misplaces, so the defect's levels are less sure than usual. At a charge of −1 the extra electrons spread widely from each of the search's usual starting structures that settled in PBEsol, whose conduction band lies too low. A DX centre isn't ruled out."]}, "run_times": {"this_property": ["Our DFT code, r²SCAN DFPT permittivity and Born charges with their ground state (11 atoms, 120 k-points, 288-point k-mesh for the field's response in a reduced basis, 8×8×8 k-mesh for the sum of the electric susceptibility): 3.5 min on 16 vCPUs (AMD EPYC).", "Our DFT code, RPA@r²SCAN dielectric matrix at one q-point with its ground state (11 atoms, 4 k-points, 1,074 empty bands, 150 eV screening cutoff): 41 s on 16 vCPUs (Intel Xeon).", "Our DFT code, DD-RSH-CAM single point (11 atoms, 75 k-points): 99 s on 32 vCPUs (Intel Xeon).", "Our DFT code, DD-RSH-CAM's screened stand-in single point with band energies (11 atoms, 75 k-points, bands at 4 k-points): 2.4 min on 32 vCPUs (Intel Xeon).", "Our DFT code, r²SCAN single point (11 atoms, 36 k-points): 7 s on 4 vCPUs (AMD EPYC).", "Our DFT code, HSE06 single point with band energies (11 atoms, 75 k-points, bands at 4 k-points): 3.0 min on 32 vCPUs (AMD EPYC).", "Our DFT code, r²SCAN single point with band energies (11 atoms, 80 k-points, bands at 4 k-points): 20 s on 4 vCPUs (AMD EPYC).", "Our DFT code, r²SCAN DFPT Γ-point phonons, permittivity and Born charges with their ground state (11 atoms, 120 k-points, 288-point k-mesh for the field's response in a reduced basis, 8×8×8 k-mesh for the sum of the electric susceptibility): 7.3 min on 16 vCPUs (AMD EPYC).", "pydefect, finite-size charge corrections, 11 runs: 2 to 4 s each on 4 vCPUs, summing to 25 s.", "Its runs, timed or not, include those on the perfect crystal, and the semilocal search for the defect's structures."]}}